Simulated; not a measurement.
{"formula": "Na2UO2Se2", "space_group": "C2/m", "property": "relaxed structure and formation energy", "method": {"name": "r²SCAN", "program": "dft", "known_error": "On compounds of Pa to Cm in our tests, with or without rVV10, it missed over 50 measured formation enthalpies by 0.07 to 0.08 eV per atom and 147 volumes by 2.2% on average. Its competing phases and elements may have used any of our builds. Put on one zero, their energies agreed within 0.13 meV per atom in nine of ten, but about one magnetic run in fifty ended in another state."}, "notes": ["A learned potential took the relaxation's first steps, and DFT finished it. No distortion of lower symmetry was looked for, except any that an order of spins or orbitals brings, so the crystal may be unstable against one.", "The values with spin–orbit coupling rest on a further run, with no atom moved. All the others leave it out. With Pa to Cm we haven't tested the coupling's effect on the formation energy against measurement, and it can differ much between functionals and between programs.", "The hull is built from a list of measured and predicted phases of these elements, in the same method. Most of those were relaxed by a learned potential and then loosely by DFT, which in a few left the potential's cell as it was.", "In our tests the cohesive energies of Th to Cm missed by up to 1 eV per atom.", "Our list of phases has no other structure of this formula, so none was compared.", "Uranium has no stable isotope, so this crystal is radioactive.", "The gap in r²SCAN is typically 20 to 30% too narrow, by our tests.", "With spin–orbit coupling a gap in r²SCAN is usually too narrow, so it needn't be nearer the real one than the gap without."], "structure": {"cell": {"a": 11.919, "b": 4.132, "c": 7.035, "beta": 122.43}, "sites": [["Na", "4i", 0.1955, 0, 0.7366], ["U", "2a", 0, 0, 0], ["O", "4i", 0.1715, 0, 0.0645], ["Se", "4i", 0.4368, 0, 0.6856]], "relaxed_in": "r²SCAN", "before_relaxation": {"source": "a calculated one from the Alexandria database", "space_group": "C2/m", "cell": {"a": 12.274, "b": 4.168, "c": 6.984, "beta": 122.11}, "sites": [["Na", "4i", 0.2016, 0, 0.7406], ["U", "2a", 0, 0, 0], ["O", "4i", 0.1677, 0, 0.0586], ["Se", "4i", 0.4356, 0, 0.6838]]}}, "values": {"formation_energy_eV_per_atom": -2.119, "energy_above_hull_meV_per_atom": 32, "cohesive_energy_eV_per_atom": 4.74, "band_gap_eV": 1.12, "gap_is_direct": false, "least_direct_gap_eV": 1.14, "density_g_per_cm3": 5.38, "volume_Å3_per_atom": 20.88, "magnetic_order": "none", "formation_energy_with_spin_orbit_eV_per_atom": -2.142, "band_gap_with_spin_orbit_eV": 0.83, "least_direct_gap_with_spin_orbit_eV": 0.88, "dimensions_of_bonding": 3, "is_polar": false, "nearest_neighbours_Å": {"U–O": 1.84, "Na–O": 2.47, "U–Se": 2.82}, "neighbours": {"Na": "3 O (1 at 2.47 and 2 at 2.52 Å) and 5 Se (1 at 3.08, 2 at 3.25 and 2 at 3.57 Å) [1 more Se at 4.08 Å]", "U": "2 O at 1.84 Å (180° apart) and 4 Se at 2.82 Å [UO₂Se₄ octahedron, uneven bonds, angles 86 to 94°]", "O": "1 U at 1.84 Å and 3 Na (1 at 2.47 and 2 at 2.52 Å)", "Se": "2 U at 2.82 Å and 5 Na (1 at 3.08, 2 at 3.25 and 2 at 3.57 Å)"}, "shortest_distances_of_other_pairs_Å": {"Na–U": 3.67, "Na–Na": 3.81}, "lowest_mixture_of_other_formulas": [{"formula": "Na2Se2", "space_group": "P6_3/mmc", "share_of_atoms": 0.571, "formation_energy_eV_per_atom": -0.997, "structure_is_from": "the Materials Project"}, {"formula": "UO2", "space_group": "Cmce", "share_of_atoms": 0.429, "formation_energy_eV_per_atom": -3.691, "structure_is_from": "our own calculations"}], "energy_above_that_mixture_meV_per_atom": 32}, "notes_on_the_results": {"notes": ["Through its 3 O and 5 Se, Na shares faces with 3 Na and 1 U, edges with 6 Na and 3 U, and corners with 4 Na and 4 U. Through its 2 O and 4 Se, U shares faces with 2 Na, edges with 6 Na and 2 U, and corners with 8 Na.", "The formation energy is relative to bcc Na, α-U, O₂ molecules and trigonal Se.", "The relaxed crystal is itself among the listed phases, one from Alexandria.", "No moments survive from a start with parallel spins.", "The band gap is indirect, from a point near k = (0, 0.37, 0) to the zone-boundary point k = (0, 0, 0.5). The least direct gap lies at a point near k = (0.3, 0, 0.33). Here k is in the reciprocal axes of the conventional cell."]}, "run_times": {"relaxation_and_ground_state": ["The learned potential PET-OMat, first guess at the structure, which DFT may not use (7 atoms): 9 s on 4 vCPUs (Intel Xeon).", "r²SCAN single point, 3 runs (7 atoms): from 8 s (45 k-points) to 27 s (288 k-points) on 4 vCPUs (Intel Xeon), summing to 61 s.", "r²SCAN relaxation (7 atoms, 72 k-points, 8 steps): 52 s on 4 vCPUs (Intel Xeon).", "r²SCAN single point with band energies, 2 runs (7 atoms, 72 k-points): 19 s (bands at 32 k-points) and 21 s (bands at 108 k-points) on 4 vCPUs (Intel Xeon).", "r²SCAN+SOC single point with band energies (7 atoms, 45 k-points, bands at 13 k-points): 20 s on 4 vCPUs (Intel Xeon).", "r²SCAN+SOC single point with band energies (7 atoms, 45 k-points, with a search for the band edges over many further k-points): 11 s on 16 vCPUs (Intel Xeon).", "Together these used 15 vCPU-minutes."]}}